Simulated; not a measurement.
{"formula": "C14H18BrNO3S", "space_group": "P-1", "property": "orbital make-up of the electronic states", "method": {"name": "r²SCAN+rVV10, with Löwdin's projections of the states", "program": "our DFT code", "known_error": "In our tests on 61 crystals, our DFT code and VASP agreed within 0.05 eV on a centre and 1 point on a share nine times in ten, but another choice of orbitals often changes a share by 10 to 60% of itself, and typically moves a centre by 0.1 eV, or by 0.3 for an early metal's d and 0.7 for a metal's p."}, "notes": ["Our DFT code projects the states on free atoms' orbitals, made orthogonal by Löwdin's method, and our own script averages over energy, so counts and shares are approximate.", "A shell's centre is the mean energy of the middle 80% of its filled states, over all its element's atoms, and its marks are the means around their 10% and 90% points. Its count includes its share of the bonds, so a formally empty shell has one too.", "Energies are from the valence-band top, and states are counted down to −12 eV. A shell may have gaps between its marks, so its centre is a mean and needn't be a level. Weight in a distant band can pull a mark far out, and the centre too.", "The shares of the highest filled and the lowest empty state are means over any states that are degenerate with them. Those within 0.3 eV can differ, since a flatter band nearby can outweigh that state.", "The rest of the states lies in shells that aren't named, such as most elements' outer s, or in no orbital, as between the atoms.", "These states are calculated without spin–orbit coupling, which would split Br 4p.", "The remaining notes are on the crystal's structure and ground state.", "In a crystal of molecules, the gap in r²SCAN+rVV10 was typically 35 to 45% narrower than by G₀W₀ in our tests."], "caution": "Some of these results are doubtful; see the notes after them.", "structure": {"cell": {"a": 7.384, "b": 9.741, "c": 10.391, "alpha": 78.21, "beta": 88.72, "gamma": 74.12}, "sites": [["C", "2i", 0.0727, 0.1022, 0.0914], ["C", "2i", 0.0626, 0.6508, 0.0233], ["C", "2i", 0.0903, 0.2243, 0.9999], ["C", "2i", 0.0919, 0.8962, 0.8412], ["C", "2i", 0.1412, 0.6818, 0.513], ["C", "2i", 0.1564, 0.5805, 0.6466], ["C", "2i", 0.2277, 0.6462, 0.9561], ["C", "2i", 0.235, 0.6039, 0.4061], ["C", "2i", 0.238, 0.7928, 0.5449], ["C", "2i", 0.2414, 0.7693, 0.8651], ["C", "2i", 0.2657, 0.2185, 0.924], ["C", "2i", 0.2829, 0.7058, 0.287], ["C", "2i", 0.3101, 0.8808, 0.4273], ["C", "2i", 0.4082, 0.7901, 0.33], ["H", "2i", 0.0539, 0.5554, 0.0956], ["H", "2i", 0.058, 0.6304, 0.7155], ["H", "2i", 0.106, 0.9919, 0.7718], ["H", "2i", 0.1425, 0.4728, 0.6424], ["H", "2i", 0.139, 0.8662, 0.5976], ["H", "2i", 0.1484, 0.5389, 0.3791], ["H", "2i", 0.1895, 0.0039, 0.1091], ["H", "2i", 0.1531, 0.7812, 0.2376], ["H", "2i", 0.1884, 0.9665, 0.3782], ["H", "2i", 0.2534, 0.1805, 0.8332], ["H", "2i", 0.2917, 0.3256, 0.8965], ["H", "2i", 0.3444, 0.5485, 0.9751], ["H", "2i", 0.3661, 0.5256, 0.4499], ["H", "2i", 0.3532, 0.6413, 0.2167], ["H", "2i", 0.3887, 0.1429, 0.9805], ["H", "2i", 0.4015, 0.9373, 0.4625], ["H", "2i", 0.4476, 0.8627, 0.2464], ["H", "2i", 0.4608, 0.2875, 0.625], ["O", "2i", 0.3484, 0.5583, 0.6863], ["O", "2i", 0.4021, 0.3513, 0.1618], ["O", "2i", 0.4561, 0.9036, 0.7149], ["N", "2i", 0.3949, 0.6953, 0.6363], ["S", "2i", 0.4409, 0.7592, 0.769], ["Br", "2i", 0.1255, 0.2173, 0.5379]], "relaxed_in": "r²SCAN+rVV10", "starting_structure": "a measured one from the Crystallography Open Database"}, "values": {"filled_shells": {"C 2p": {"electrons_per_atom": 2.9, "centre_eV": -4.44, "lower_mark_eV": -8.8, "upper_mark_eV": -1.2}, "H 1s": {"electrons_per_atom": 0.7, "centre_eV": -4.87, "lower_mark_eV": -9.6, "upper_mark_eV": -1.8}, "O 2p": {"electrons_per_atom": 4.6, "centre_eV": -3.53, "lower_mark_eV": -7.3, "upper_mark_eV": -1.3}, "N 2p": {"electrons_per_atom": 3.3, "centre_eV": -4.36, "lower_mark_eV": -9.8, "upper_mark_eV": 0.0}, "S 3p": {"electrons_per_atom": 1.6, "centre_eV": -7.0, "lower_mark_eV": -10.4, "upper_mark_eV": -3.7}, "Br 4p": {"electrons_per_atom": 5.1, "centre_eV": -1.74, "lower_mark_eV": -4.7, "upper_mark_eV": -0.9}}, "shares_within_0.3_eV_of_the_valence_band_top_percent": {"N 2p": 35, "O 2p": 33, "C 2p": 16, "H 1s": 6, "Br 4p": 2, "S 3p": 1, "the rest": 6}, "shares_within_0.3_eV_of_the_conduction_band_bottom_percent": {"C 2p": 76, "S 3p": 5, "N 2p": 5, "H 1s": 4, "O 2p": 3, "the rest": 7}, "shares_of_the_highest_filled_state_percent": {"N 2p": 36, "O 2p": 33, "C 2p": 17, "H 1s": 6, "S 3p": 1, "Br 4p": 1, "the rest": 6}, "shares_of_the_lowest_empty_state_percent": {"C 2p": 75, "S 3p": 5, "N 2p": 5, "H 1s": 4, "O 2p": 3, "Br 4p": 1, "the rest": 8}}, "ground_state": {"method": "r²SCAN+rVV10", "program": "our DFT code", "energy_above_hull_meV_per_atom": 250, "magnetic_order": "none"}, "notes_on_the_results": {"notes": ["What a shell has below the lowest energy that is counted, as in the 2s bands of N, O and F, is left out, so its count can be short. That limit may run through a band here, so the marks and centres of S 3p may depend on it.", "The remaining notes are on the crystal's structure and ground state.", "Its volume ends 5% smaller than in the measured structure from which it began. The calculation leaves out thermal and zero-point expansion."]}, "run_times": {"this_property": ["Our DFT code, r²SCAN+rVV10 single point with density of states (76 atoms, 36 k-points, 288-point k-mesh for the density of states): 2.7 min on 16 vCPUs (AMD EPYC)."]}}